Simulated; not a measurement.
{"formula": "KTe3O6F", "space_group": "R-3", "property": "lattice thermal conductivity", "of": {"temperature_K": 600}, "method": {"name": "the phonons' Boltzmann equation with three-phonon, four-phonon and isotope scattering, and wave-like tunnelling between branches, on forces from r²SCAN", "program": "The DFT code, phono3py 4.13 and FourPhonon 1.3, with our own scripts for the force constants", "known_error": "In our tests near 300 K, some in PBEsol, crystals that were too anharmonic for this method or had imaginary modes came out at 0.3 to 4 times the measured value."}, "notes": ["An element's sites are numbered in the order in which the structure lists them.", "Wavevectors q are in the reciprocal axes of the conventional cell.", "The values leave out spin–orbit coupling.", "The remaining notes are on the crystal's structure and ground state.", "The gap in r²SCAN is typically 20 to 30% too narrow, by our tests."], "caution": "Some of these results are doubtful; see the notes after them.", "values": {"conductivity_W_per_m_K": null}, "structure": {"cell": {"a": 9.461, "c": 14.125}, "sites": [["K", "6c", 0, 0, 0.1541], ["Te", "18f", 0.018, 0.2649, 0.6291], ["O", "18f", 0.0343, 0.4749, 0.6213], ["O", "18f", 0.0363, 0.5705, 0.9204], ["F", "6c", 0, 0, 0.3431]], "relaxed_in": "r²SCAN", "starting_structure": "a measured one from the Crystallography Open Database"}, "ground_state": {"method": "r²SCAN", "program": "dft", "energy_above_hull_meV_per_atom": 0, "magnetic_order": "none"}, "notes_on_the_results": {"notes": ["The conductivity isn't settled, since at 600 K the calculated widths of its phonons are on average 12.8% of their frequencies, and we trust this perturbation theory only up to 8%. The fitted force constants give no imaginary phonon.", "The solution itself came to 0.90 W/(m K), as a mean over directions. That and the figures below may be far off, and count as no values. In our tests, crystals that were too anharmonic mostly came out at 0.4 to 0.9 times their measured conductivities, but CuI at 4 times. The force constants were fitted to the forces in 64 randomly displaced supercells, with Born charges found by perturbation theory with r²SCAN.", "By direction, the solution came to 1.13 W/(m K) in the plane of a and b, and 0.43 along c.", "The heat capacity is 2.35 MJ/(m³ K). In displacements as large as classical thermal motion's, the cubic forces are 21% of the harmonic ones. The strongest bonds set that figure, which says little of a loosely held atom. Over all the modes, most of which carry little heat, the phonons' widths are on average 12.8% of their frequencies. Four-phonon collisions make 22% of the scattering of those that carry the heat.", "Half of the heat is carried by phonons below 37 cm⁻¹, and nine tenths below 345, in a spectrum that reaches 756 and whose widest gap runs from 478 to 585. Half is carried by free paths of over 2.2 nm, in modes that hold 1.3% of the heat capacity. Half is carried by phonons that are faster than 1.5 km/s, and half by those that live longer than 1.5 ps. These medians follow whichever modes still carry the heat, so more scattering can raise them. Those figures are of the mean over directions. In the worst one, half of the heat is carried by modes that hold 0.26% of the heat capacity, and the carriers' velocities have a median component that way of 1.2 km/s, and their lifetimes a median of 2.9 ps. In the best, those are 1.1%, 1.3 km/s and 1.3 ps.", "By frequency, in steps of 100 cm⁻¹ from zero, the shares of the heat are 77, 9, 3, 2, 2, 0 and 6%, with 1% above 700. By branch, counted from the lowest at each wavevector, the first 6 carry 16, 22, 20, 5, 5 and 3%, and the other 60 together 29%.", "These are the 8 modes with the largest shares of the heat on this mesh of 225 wavevectors, each with its number of equivalent wavevectors, its frequency, speed and lifetime, and their joint share: branch 3 at q = (1/5, 0, 0), ×6, 34 cm⁻¹, 3.9 km/s, 2.4 ps, 6.7%; branch 2 at q = (1/5, 0, 0), ×6, 19 cm⁻¹, 2.3 km/s, 4.8 ps, 4.5%; branch 3 at q = (1/5, 0, 1/3), ×6, 37 cm⁻¹, 3.4 km/s, 2.2 ps, 3.9%; branch 1 at q = (1/5, 0, 0), ×6, 11 cm⁻¹, 1.4 km/s, 11 ps, 3.6%; branch 3 at q = (0, 1/5, 1/3), ×6, 35 cm⁻¹, 3.2 km/s, 2.0 ps, 3.3%; branch 2 at q = (0, 1/5, 1/3), ×6, 23 cm⁻¹, 2.0 km/s, 5.1 ps, 3.3%; branch 2 at q = (1/5, 0, 1/3), ×6, 19 cm⁻¹, 1.8 km/s, 4.2 ps, 2.3%; branch 3 at q = (0, 0, 1/3), ×2, 19 cm⁻¹, 2.3 km/s, 7.0 ps, 2.3%. The modes nearest Γ also stand for the longer waves that the mesh misses, so their shares, and those of the lowest frequencies, depend on the mesh. The four-phonon rates are sampled at random, so the lifetime and share of a mode that is scattered mostly that way can be far off.", "It would be 10% higher without four-phonon scattering, the same with one isotope of each element, and the same by relaxation times, which treat every collision as resisting the flow. Tunnelling between modes gives 67% of it, or 0.60 W/(m K), which is left out of the shares of the heat above. Our own correction for the longest sound waves, which phono3py's mesh samples poorly, gives 5% of the conductivity. In grains of 100 nm, whose walls scatter every phonon, it is 0.88 W/(m K), or 98% as much. That includes 0.60 W/(m K) of tunnelling, which was calculated again with the walls' scattering added to the modes' widths. Of the heat in those grains, tunnelling aside, half is carried below 39 cm⁻¹ and nine tenths below 376, and the lowest three branches carry 56%. With tunnelling, the conductivity within such a grain is 1.11 W/(m K) along a, 1.11 along b and 0.42 along c. Tunnelling isn't calculated again for the mean values without four-phonon scattering and with one isotope of each element, but is held at 0.60 W/(m K).", "By the fitted force constants, the lowest optical mode at Γ is 64 cm⁻¹, with 73% of its kinetic energy on Te and 25% on O (23% on O1); and the lowest mode of the waves that double the cell, at q = (1/2, 0, 1/2), is 29 cm⁻¹, moving the atoms mostly along c, with 66% of its kinetic energy on Te and 32% on O (25% on O1). Under 40 cm⁻¹ the fit can be off by tens of cm⁻¹, and can hide a weak instability. A mode can be low because its atoms are heavy, so these shares needn't show which atom is held most loosely.", "At 600 K its phonons are strongly damped. Heat then also shifts their frequencies, which is left out, and can change the value by a third or more.", "A separate calculation of its harmonic spectrum, by frozen waves, found no imaginary mode at its own wavevectors."]}, "run_times": {"this_property": ["Drawing of randomly displaced supercells: 3 s on 4 vCPUs (AMD EPYC).", "r²SCAN single point, 68 runs: from 8 s (66 atoms, 4 k-points) to 29 s (110 atoms, 4 k-points) on 16 vCPUs (AMD EPYC), summing to 18 min.", "r²SCAN DFPT permittivity and Born charges with their ground state (22 atoms, 32 k-points, further k-points of its own for the field's response): 15 s on 16 vCPUs (AMD EPYC).", "phono3py and FourPhonon, phonon Boltzmann transport with three-phonon scattering and randomly sampled four-phonon processes, after a fit of force constants to given forces (22 atoms, 225 three-phonon q-points): 4.2 min on 16 vCPUs (Intel Xeon).", "Together these used 6.1 vCPU-hours."]}}